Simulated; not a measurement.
{"series": "A stack of MoS₂, WS₂ and MoS₂, from the bottom", "what_changes": "the stacking", "about": "These values are gathered from the members' own records, and the series may have further members that aren't given here. A pair of members is compared in the methods that have both. The methods disagree on it if two put it in opposite orders, each by more than any stated margin, and it's otherwise too close to tell if one is within that margin. Signs are counted likewise. A percentage is null where the mean size is within the margin. Agreement between methods doesn't show that they're right.", "quantities": [{"quantity": "the potential's step, in mV", "methods_and_checks": ["Plane-wave PAW DFT in VASP, for free-standing layers with static nuclei, each in its method's own structure. Any values in HSE06 or the RPA are instead single points on the r²SCAN+rVV10 structures. Each layer's type of structure is assumed, and it may never have been made in that form. A stacking's letters are its planes' sites from the bottom, with capitals for the anions and a space between layers. A step is the electrostatic potential in the vacuum above less that below. r²SCAN+rVV10's steps are 10% off measured ones in bilayers and 20% in thicker stacks, for BN and dichalcogenides. It puts MoS₂'s above those of WS₂, MoSe₂ and WSe₂, where the one study of all four puts it lowest. Binding energies and gaps weren't checked against measurements. "], "members": [{"member": "MoS₂, WS₂ and MoS₂, as AbA BaB AbA", "r²SCAN+rVV10": 0.0, "LDA": 0.0, "HSE06-D3(BJ)": 0.0}, {"member": "MoS₂, WS₂ and MoS₂, as AbA BcB AbA", "r²SCAN+rVV10": 0.0, "LDA": 0.0, "HSE06-D3(BJ)": 0.0}, {"member": "MoS₂, WS₂ and MoS₂, as AbA BcB CaC", "r²SCAN+rVV10": -108.9, "LDA": -161.7, "HSE06-D3(BJ)": -99.0}, {"member": "MoS₂, WS₂ and MoS₂, as AbA BcB CbC", "r²SCAN+rVV10": -54.0, "LDA": -80.1, "HSE06-D3(BJ)": -49.3}, {"member": "MoS₂, WS₂ and MoS₂, as AbA CaC AbA", "r²SCAN+rVV10": 0.0, "LDA": 0.0, "HSE06-D3(BJ)": 0.0}, {"member": "MoS₂, WS₂ and MoS₂, as AbA CaC AcA", "r²SCAN+rVV10": 55.6, "LDA": 82.3, "HSE06-D3(BJ)": 50.4}], "agreement": {"margin": 2.0, "all methods": {"on_each_member's_sign": {"agree": 3, "disagree": 0, "too_close_to_tell": 3}, "on_each_pair's_order": {"agree": 12, "disagree": 0, "too_close_to_tell": 3}}, "LDA against r²SCAN+rVV10": {"on_each_member's_sign": {"agree": 3, "disagree": 0, "too_close_to_tell": 3}, "on_each_pair's_order": {"agree": 12, "disagree": 0, "too_close_to_tell": 3}, "mean_difference": -8.7, "mean_absolute_difference_as_percent_of_the_mean_size": 48.3, "mean_absolute_difference_in_changes_between_members_as_percent_of_their_mean_size": 48.3}, "HSE06-D3(BJ) against r²SCAN+rVV10": {"on_each_member's_sign": {"agree": 3, "disagree": 0, "too_close_to_tell": 3}, "on_each_pair's_order": {"agree": 12, "disagree": 0, "too_close_to_tell": 3}, "mean_difference": 1.57, "mean_absolute_difference_as_percent_of_the_mean_size": 9.1, "mean_absolute_difference_in_changes_between_members_as_percent_of_their_mean_size": 9.1}}}, {"quantity": "the binding energy per interface, in meV/Å²"}, {"quantity": "the gap, in eV", "methods_and_checks": ["Plane-wave PAW DFT in VASP, for free-standing layers with static nuclei, each in its method's own structure. Any values in HSE06 or the RPA are instead single points on the r²SCAN+rVV10 structures. Each layer's type of structure is assumed, and it may never have been made in that form. A stacking's letters are its planes' sites from the bottom, with capitals for the anions and a space between layers. A step is the electrostatic potential in the vacuum above less that below. r²SCAN+rVV10's steps are 10% off measured ones in bilayers and 20% in thicker stacks, for BN and dichalcogenides. It puts MoS₂'s above those of WS₂, MoSe₂ and WSe₂, where the one study of all four puts it lowest. Binding energies and gaps weren't checked against measurements. "], "members": [{"member": "MoS₂, WS₂ and MoS₂, as AbA BaB AbA", "r²SCAN+rVV10": 1.109, "LDA": 0.975, "HSE06": 1.488}, {"member": "MoS₂, WS₂ and MoS₂, as AbA BcB AbA", "r²SCAN+rVV10": 1.057, "LDA": 0.965, "HSE06": 1.439}, {"member": "MoS₂, WS₂ and MoS₂, as AbA BcB CaC", "r²SCAN+rVV10": 1.037, "LDA": 0.966, "HSE06": 1.421}, {"member": "MoS₂, WS₂ and MoS₂, as AbA BcB CbC", "r²SCAN+rVV10": 1.055, "LDA": 0.968, "HSE06": 1.438}, {"member": "MoS₂, WS₂ and MoS₂, as AbA CaC AbA", "r²SCAN+rVV10": 1.124, "LDA": 1.013, "HSE06": 1.5}, {"member": "MoS₂, WS₂ and MoS₂, as AbA CaC AcA", "r²SCAN+rVV10": 1.09, "LDA": 0.978, "HSE06": 1.47}], "agreement": {"margin": 0.01, "all methods": {"on_each_member's_sign": {"agree": 6, "disagree": 0}, "on_each_pair's_order": {"agree": 5, "disagree": 0, "too_close_to_tell": 10}}, "LDA against r²SCAN+rVV10": {"on_each_member's_sign": {"agree": 6, "disagree": 0}, "on_each_pair's_order": {"agree": 7, "disagree": 0, "too_close_to_tell": 8}, "mean_difference": -0.101, "mean_absolute_difference_as_percent_of_the_mean_size": 9.4, "mean_absolute_difference_in_changes_between_members_as_percent_of_their_mean_size": 64.9}, "HSE06 against r²SCAN+rVV10": {"on_each_member's_sign": {"agree": 6, "disagree": 0}, "on_each_pair's_order": {"agree": 14, "disagree": 0, "too_close_to_tell": 1}, "mean_difference": 0.381, "mean_absolute_difference_as_percent_of_the_mean_size": 35.3, "mean_absolute_difference_in_changes_between_members_as_percent_of_their_mean_size": 8.6}}}]}